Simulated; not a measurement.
{"material": "amorphous B₃₉H₃₅N₂₆ at 2.630 g/cm³", "nominal_atomic_percent": {"B": 39.0, "H": 35.0, "N": 26.0}, "how_its_cells_were_made": "Learned potentials (NEPs) cooled 6 melts of about 133 atoms (starting temperature 3800 to 4000 K) at 8.7 to 130 K/ps, at the stated density. Of several coolings of each, the amorphous one of lowest energy was annealed by the learned potential PET-MAD. The amorphous ones were 6 from NEP89. VASP, in r²SCAN+rVV10 without spin, then relaxed each glass's atoms at 0 K. Springs hindered gas molecules from forming while it was hot. The density is an input. So fast a quench leaves far more dangling bonds than a real film has, and the composition may really crystallise or unmix.", "cell": "Number 5 of 6. One cell's values scatter about the glass's.", "atoms_in_the_cell": {"B": 52, "H": 46, "N": 34}, "structure": {"method": "A learned potential's quench, last relaxed in r²SCAN+rVV10 by our DFT code.", "cubic_cell_side_angstrom": 8.815, "positions_angstrom": {"B": [[2.01, 1.43, 5.78], [0.18, 7.36, 3.11], [4.59, 1.76, 0.62], [4.5, 1.96, 7.78], [3.77, 6.07, 8.26], [6.42, 6.68, 5.47], [5.88, 2.44, 8.44], [6.43, 3.99, 8.23], [7.53, 5.47, 3.83], [4.82, 6.51, 3.62], [3.39, 4.98, 2.79], [0.87, 8.06, 6.07], [1.65, 0.65, 2.28], [6.89, 1.14, 3.39], [8.5, 8.65, 0.99], [8.38, 1.73, 2.61], [5.97, 0.52, 5.72], [3.04, 8.43, 7.49], [7.4, 6.07, 8.77], [1.69, 7.46, 0.56], [1.83, 2.93, 3.19], [5.31, 5.71, 1.18], [1.4, 5.2, 3.89], [5.78, 8.41, 8.3], [6.31, 1.58, 1.06], [3.29, 1.92, 3.69], [5.14, 0.21, 1.05], [6.8, 8.74, 0.77], [0.12, 7.23, 7.4], [0.12, 3.71, 7.95], [7.96, 8.46, 6.37], [6.99, 0.85, 8.18], [0.53, 2.05, 5.07], [5.58, 0.92, 7.24], [0.58, 0.55, 7.77], [1.11, 4.49, 1.49], [3.77, 3.85, 0.94], [3.55, 4.91, 5.3], [2.72, 7.27, 2.76], [0.81, 2.08, 0.5], [3.89, 8.55, 4.9], [4.27, 0.43, 8.28], [3.17, 2.42, 1.17], [7.93, 5.21, 6.42], [4.22, 6.45, 6.71], [4.66, 3.68, 7.56], [1.18, 5.29, 6.34], [6.78, 7.51, 2.33], [5.28, 2.56, 4.83], [2.38, 3.76, 7.93], [5.0, 4.37, 6.07], [4.97, 8.24, 2.5]], "H": [[4.99, 0.31, 4.92], [1.2, 6.53, 1.05], [7.39, 1.99, 5.26], [1.56, 7.16, 4.49], [2.46, 1.67, 8.16], [6.74, 3.54, 3.74], [0.29, 5.27, 1.73], [1.2, 0.33, 3.34], [0.24, 4.96, 3.96], [5.82, 3.8, 5.29], [2.55, 3.42, 6.85], [8.6, 8.15, 3.85], [1.17, 5.44, 8.42], [6.01, 5.86, 7.19], [3.24, 8.62, 1.3], [1.76, 3.7, 5.32], [8.01, 5.96, 1.99], [2.55, 2.87, 4.26], [5.08, 2.32, 2.73], [3.84, 2.67, 7.06], [0.67, 8.37, 4.97], [0.49, 2.81, 7.31], [1.93, 4.9, 0.8], [7.45, 3.11, 6.69], [2.77, 2.18, 6.24], [3.31, 5.73, 6.26], [8.08, 3.36, 1.1], [8.74, 2.91, 5.64], [0.33, 1.64, 8.32], [6.49, 8.23, 4.16], [5.72, 6.77, 4.39], [7.83, 6.77, 0.74], [4.59, 6.43, 0.36], [0.21, 7.87, 1.97], [5.11, 4.11, 2.48], [7.02, 4.17, 2.27], [5.83, 7.36, 7.84], [2.09, 6.76, 7.57], [8.13, 0.81, 3.52], [4.53, 2.28, 5.66], [8.68, 1.09, 5.04], [3.09, 6.27, 2.08], [2.19, 0.33, 4.13], [8.72, 3.48, 3.63], [0.14, 4.71, 5.9], [2.75, 7.34, 5.89]], "N": [[2.7, 7.12, 8.36], [2.9, 0.82, 4.67], [4.59, 2.52, 3.58], [1.21, 6.72, 6.48], [7.82, 6.53, 2.82], [6.31, 8.6, 3.22], [2.0, 4.35, 2.79], [3.99, 5.4, 4.0], [3.64, 7.77, 6.16], [7.5, 5.78, 5.18], [1.72, 0.33, 6.86], [0.42, 2.61, 3.55], [2.53, 1.85, 2.41], [6.39, 5.13, 0.3], [1.23, 4.7, 7.72], [4.52, 4.63, 1.83], [3.65, 4.47, 8.43], [6.99, 2.08, 2.25], [5.52, 6.72, 2.23], [7.55, 3.94, 7.26], [0.39, 1.07, 1.55], [8.05, 0.8, 7.19], [6.79, 8.08, 5.69], [2.19, 2.4, 8.81], [6.92, 4.38, 3.24], [6.52, 1.67, 4.81], [0.19, 3.42, 0.69], [0.5, 8.15, 8.66], [5.5, 5.87, 6.32], [7.96, 6.2, 7.53], [2.0, 4.69, 5.23], [2.36, 8.28, 1.68], [1.51, 6.74, 3.56], [3.95, 7.79, 3.56]]}}, "density": {"method": "It's an input.", "g_per_cm3": 2.63}, "pressure": {"method": "The static pressure at that density, in r²SCAN+rVV10 by our DFT code.", "known_error": "It was within 1.5 GPa of VASP's in 19 films. It depends on the quench, and isn't a prediction of a deposited film's stress.", "caution": "Some of these results are doubtful; see the notes after them.", "gpa": 33.6, "notes_on_the_results": {"caution": ["At this density the quenched network is strongly compressed, so the values below aren't those of a film that is free of stress."]}}, "thermal_conductivity": {"method": "Calculated by the harmonic theory of Allen and Feldman, in r²SCAN+rVV10 without spin, by our plane-wave PAW DFT code. That relaxed the cell's atoms again at its volume, to 0.003 eV/Å, and found its force constants by perturbation theory, at 500 eV and the k-point (¼, ¼, ¼). They were interpolated to 4×4×4 wavevectors, with the long-ranged forces of the Born charges. A mode's diffusivity sums its couplings to the others by the heat flux, and we gave that sum's delta function a Gaussian's standard deviation of 2.4 meV, which is four spacings of the lower half of the modes. The modes have Bose–Einstein statistics, and the structure is frozen at every temperature. Anharmonicity, the long free paths of sound waves, any electrons' heat and a film's interfaces are left out.", "known_error": "It failed its check, and can read far too low. For 17 films of silicon nitride, silicon and carbon at room temperature, it gave a median 0.7 of the measured value, and 0.4 to 1.0 for eight in ten. It told them apart no better than one constant does. Hydrogenated silicon came out at a third of the measured value, and a bulk diamond-like carbon at under a tenth. Three carbon films read 0.8 to 1.5 at room temperature, and 0.4 to 0.9 at 100 K.", "cautions": ["Some of these results are doubtful; see the notes after them."], "at_300_k_w_per_m_k": 1.67, "along_x_y_and_z_at_300_k_w_per_m_k": [1.76, 1.51, 1.74], "by_temperature_w_per_m_k": {"100 K": 0.465, "150 K": 0.83, "200 K": 1.16, "250 K": 1.44, "300 K": 1.67, "400 K": 2.01, "500 K": 2.24, "600 K": 2.4}, "notes_on_the_results": {"cautions": ["In this cell, halving or doubling the Gaussian changes the value at 300 K by 13%.", "In this cell, halving or doubling the Gaussian changes the value at 100 K by 37%."]}}, "dielectric_response": {"method": "Perturbation theory in r²SCAN+rVV10 by our DFT code, on a shifted 2×2×2 mesh, with the ions' part from the harmonic modes at Γ. One soft mode can dominate that part in a cell.", "known_error": "These weren't checked against measurements, and defect levels in a quenched cell's gap can inflate them. In 16 cells the electronic constant was a median 7% above that of a method in VASP, and the static one 11%.", "electronic_dielectric_constant": 5.38, "static_dielectric_constant": 8.38, "mean_born_charges_e": {"B": 1.32, "H": -0.01, "N": -2.0}}, "run_times": ["r²SCAN+rVV10 relaxation, perturbation theory with a field and Allen–Feldman sums in our DFT code (132 atoms): 474 s on 16 vCPUs (AMD EPYC)."]}